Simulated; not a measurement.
{"formula": "CsNaWF6", "space_group": "P-31c", "property": "orbital make-up of the electronic states", "method": {"name": "r²SCAN+U (U = 3 eV on W), with Löwdin's projections of the states", "program": "our DFT code", "known_error": "In our tests on eleven compounds of Cr to Ni, VASP's U, which acts on other orbitals than our DFT code's, gave the d states 1 to 9 points more of the valence edge, in one made the lowest empty state another band's, and moved the d states' centre up by up to 0.4 eV and the anion's p down by up to 0.6 in the five where those were compared, while another choice of orbitals often changes a share by 10 to 60% of itself."}, "notes": ["Our DFT code projects the states on free atoms' orbitals, made orthogonal by Löwdin's method, and our own script averages over energy, so counts and shares are approximate.", "A shell's centre is the mean energy of the middle 80% of its filled states, over all its element's atoms, and its marks are the means around their 10% and 90% points. Its count includes its share of the bonds, so a formally empty shell has one too.", "What a shell has below the lowest energy that is counted, as in the 2s bands of N, O and F, is left out, so its count can be short.", "Energies are from the valence-band top, and states are counted down to −12 eV, or −17 for Cs 5p. A shell may have gaps between its marks, so its centre is a mean and needn't be a level. Weight in a distant band can pull a mark far out, and the centre too.", "The U lowers the filled states of the shell that it acts on and raises the empty ones, so these figures depend on its size.", "The shares of the highest filled and the lowest empty state are means over any states that are degenerate with them. Those within 0.3 eV can differ, since a flatter band nearby can outweigh that state.", "The rest of the states lies in shells that aren't named, such as most elements' outer s, or in no orbital, as between the atoms. Most metals' empty p shells aren't projected on, so their neighbours' counts and shares take in part of that weight.", "The empty d shell of Cs isn't projected on, so the other atoms' shares take in part of that weight.", "These states are calculated without spin–orbit coupling, which would split Cs 5p and W 5d.", "The remaining notes are on the crystal's structure and ground state.", "The gap in r²SCAN+U may be too narrow, but a U on Mo or W can also open a gap in a crystal that is really a metal.", "The magnetic orders were compared without spin–orbit coupling, which is strong on W, and can change which is lowest.", "r²SCAN+U can choose the wrong magnetic order, or give one to a crystal that really has none."], "caution": "The crystal's structure or ground state is in some doubt; see the notes after the results.", "structure": {"cell": {"a": 5.754, "c": 12.863}, "sites": [["Cs", "2b", 0, 0, 0], ["Na", "2c", "1/3", "2/3", 0.25], ["W", "2d", "2/3", "1/3", 0.25], ["F", "12i", 0.0439, 0.395, 0.6609]], "relaxed_in": "r²SCAN+U (U = 3 eV on W)", "starting_structure": "a calculated one from the Alexandria database"}, "values": {"filled_shells": {"Cs 5p": {"electrons_per_atom": 6.0, "centre_eV": -7.39, "lower_mark_eV": -7.6, "upper_mark_eV": -5.8}, "W 5d": {"electrons_per_atom": 3.3, "centre_eV": -3.99, "lower_mark_eV": -6.8, "upper_mark_eV": 0.0}, "F 2p": {"electrons_per_atom": 5.6, "centre_eV": -4.92, "lower_mark_eV": -6.5, "upper_mark_eV": -4.0}}, "shares_within_0.3_eV_of_the_valence_band_top_percent": {"W 5d": 63, "F 2p": 34, "the rest": 3}, "shares_within_0.3_eV_of_the_conduction_band_bottom_percent": {"W 5d": 78, "F 2p": 18, "the rest": 4}, "shares_of_the_highest_filled_state_percent": {"W 5d": 62, "F 2p": 35, "the rest": 3}, "shares_of_the_lowest_empty_state_percent": {"W 5d": 78, "F 2p": 16, "the rest": 6}, "other_spins_edge_below_the_valence_band_top_eV": 3.79, "other_spins_edge_above_the_conduction_band_bottom_eV": 0.95, "top_and_bottom_have_opposite_spins": false}, "ground_state": {"method": "r²SCAN+U", "program": "our DFT code", "energy_above_hull_meV_per_atom": 37, "magnetic_order": "ferromagnetic", "kind_of_order_is_decided_in_this_method": false}, "notes_on_the_results": {"notes": ["The highest energy at which Cs 5p holds most of the states is −7.37 eV, and the next band begins 0.50 eV above that.", "The remaining notes are on the crystal's structure and ground state.", "The magnetic order is undecided, since the lowest states are too close to rank with confidence.", "The electrons with a U may settle in several states, and this is the lowest that a search found in this cell."]}, "run_times": {"this_property": ["Our DFT code, r²SCAN+U single point with density of states (18 atoms, 75 k-points, 605-point k-mesh for the density of states, spin-polarised): 24 s on 16 vCPUs (AMD EPYC)."]}}